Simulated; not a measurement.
{"fragment": "Ir(C2H4)(CO)3", "formula": "IrC5H4O3", "face": "IrAl(110)", "about": "Part of a network of reactions for the thermal atomic layer deposition of IrAl on itself. The slab was cut from the crystal at rev-vdW-DF2's lattice (a = 3.006 Å), and is 6.5 Å thick, with its lowest 50% of atoms held and Al and Ir outermost. In rev-vdW-DF2 it had the lowest surface energy, by only 1 to 3%, of 8 endings of 5 low-index faces that aren't polar, each in its smallest cell, at chemical potentials midway between those of the film's equilibria with its two neighbouring solids. In rev-vdW-DF2's tests of this slab with Cl, CO and an adatom, a finer k-mesh than the energies' moved an energy of adsorption by up to 0.04 eV (2.2%), a wider cell (where the site was the same) by 0.02 eV (1.0%), and more held layers by 0.08 eV (4.1%), where the percentages are of those energies' mean size.", "method": "Plane-wave PAW DFT. rev-vdW-DF2 made the structures and vibrations, from starts that learned potentials proposed, and r²SCAN+rVV10, optB88-vdW and RPBE are single points on those structures. optB88-vdW is close kin to rev-vdW-DF2, so their agreement shows little, and RPBE has no dispersion, so it binds large fragments too weakly. A star marks what is adsorbed. Each fragment is alone in its cell on a clean face, where a film that grows is crowded and rough. Energies are electronic, with no zero-point energy unless they say so. The slab is Al32Ir32, with its lowest 32 atoms held, in a cell of 1.02 nm² by 25 Å, with a dipole correction. Its k-mesh is 2×2 shifted for structures and 3×3 for energies, which are extrapolated from a Gaussian smearing of 0.2 eV. Each energy had a search for lower electronic states. rev-vdW-DF2's also tested for a magnet, and the other methods have spin only where it found one. Free molecules and solids were relaxed in rev-vdW-DF2 too, in cells and meshes of their own, and each method has one cutoff for them and the slab. Atoms count as bonded within 1.22 times the sum of their covalent radii plus 0.1 Å, and hollows of different stacking aren't told apart. Wavenumbers are with the slab held still, so by the reduced mass the stretch of a bond to one of its atoms is too low, by up to about half where that atom is much the lighter.", "search": "The learned potential PET-MAD relaxed 112 starts, which were made by docking it at random sites. It then tried 96 changes to the lowest. Another learned potential relaxed 144 more starts. DFT relaxed 5 of the proposed structures.", "known_errors": ["Against 9 binding energies of H, O and small molecules on Ru, Rh and Ir, derived from measurements, the mean absolute error was 0.33 eV (29% of the mean size) in rev-vdW-DF2, 0.49 (43%) in r²SCAN+rVV10, 0.33 (29%) in optB88-vdW and 0.29 (25%) in RPBE. In rev-vdW-DF2, all of them were too strong. RPBE's error is mostly that of NH₃ and two alkanes, which it binds too weakly or not at all. In rev-vdW-DF2, 7 differences between them of over 0.2 eV (0.61 on average) were 25% off, and 100% had the right sign. So rev-vdW-DF2 missed our pass mark (0.2 eV and 25%, with differences under 50% off and 85% right in sign). Trends between faces are barely tested. No measured case had a halogen, a precursor or a large ligand, or was on Mo or a compound.", "In all 26 whole reactions that were checked against tabulated enthalpies (of metal halides, carbonyls and RuO₄), all four methods put the way from the gaseous precursor to the film too far uphill, by a mean 1.6 to 1.9 eV a molecule (47% to 57% of the mean size). Their spread doesn't show this error, and how it's shared among the steps is unknown.", "A random 75 early fragments were searched again, about three times as hard and from another seed. In rev-vdW-DF2 that found a state over 0.1 eV lower (3% of a mean formation energy) in 6 of them, by at most 0.8 eV. The larger ones among them had had about 50 to 65 starts on PET-MAD, where later ones have 112."], "first_starts_that_became_something_else_on_PET-MAD": {"Ir(C2H4)(CO)2* + CO*": 34, "Ir(C2H4)(CO)* + 2 CO*": 2, "Ir(CO)3* + C2H4*": 2}, "formation_energy_eV": {"reaction": "Ir(solid) + 5 CH4(g) + 3 H2O(g) → Ir(C2H4)(CO)3* + 11 H2(g)", "rev-vdW-DF2": 5.16, "r²SCAN+rVV10": 5.79, "optB88-vdW": 4.91, "RPBE": 6.85, "range": "1.94 eV, 34% of their mean size (0.88 eV without RPBE)", "signs": "agree"}, "in_rev-vdW-DF2": {"bonded": "Ir to 2 Al and 2 Ir; C to 1 Ir (×2)", "bonds_to_the_slab_Å": {"Ir1–Al(s)": [2.53, 2.6], "Ir1–Ir(s)": [2.88, 2.88], "C8–Ir(s)": [2.01], "C10–Ir(s)": [2.01]}, "own_bonds_Å": {"Ir1–C2": 2.27, "Ir1–C5": 2.21, "C2–C5": 1.41, "Ir1–C8": 2.16, "C8–O9": 1.18, "Ir1–C10": 2.16, "C10–O11": 1.18, "Ir1–C12": 1.92, "C12–O13": 1.15}, "bader_charge_e": -1.06, "bader_charges_e": {"Ir1": -0.27, "C2": -0.14, "C5": -0.09, "C8": 0.8, "O9": -1.11, "C10": 0.8, "O11": -1.11, "C12": 0.94, "O13": -1.1}, "work_function_eV": {"clean": 5.22, "with_it": 5.25}, "d_band_centre_of_the_bonded_atoms_when_clean_eV": -1.69, "largest_move_of_a_slab_atom_Å": 0.19, "wavenumbers_cm-1": "45 64 66 77 79 91 126 136 137 177 227 239 298 332 389 402 424 447 462 465 486 510 525 744 834 937 952 992 1194 1196 1419 1475 1789 1812 2000 3004 3047 3089 3138", "poses_and_their_eV_above_it_on_the_structures_mesh": [["Ir to 2 Al and 2 Ir; C to 1 Ir (×2)", 0.0], ["Ir to 1 Al and 2 Ir; C to 1 Al and 1 Ir; O to 1 Al; C to 1 Ir", 0.34], ["Ir to 1 Al and 2 Ir; C to 1 Ir (×3)", 0.38], ["Ir to 1 Al and 2 Ir; C to 1 Al and 1 Ir; H to 1 Al; C to 1 Ir (×2)", 0.62]], "structure_Å": "Ir1 0.00 0.00 1.87; C2 1.18 1.67 2.86; H3 2.25 1.59 2.65; H4 0.75 2.66 2.65; C5 0.59 0.84 3.83; H6 -0.30 1.17 4.36; H7 1.21 0.11 4.36; C8 1.85 -1.11 1.94; O9 2.52 -1.42 2.87; C10 -1.66 1.37 1.94; O11 -2.18 1.90 2.87; C12 -0.97 -1.38 2.78; O13 -1.52 -2.16 3.43; Al(s) -0.90 -1.28 -0.12; Al(s) 1.01 1.43 -0.05; Ir(s) -1.68 1.31 -0.07; Ir(s) 1.79 -1.15 -0.07"}, "run_times": ["a search for a fragment's poses with the learned potential PET-MAD (77 atoms): 663 s on 16 vCPUs (AMD EPYC).", "relaxations with a learned potential, and not DFT (77 atoms): 48 s on one shared H100.", "rev-vdW-DF2 relaxation of a slab, 6 runs (64 to 77 atoms): 18 to 669 s each on 16 vCPUs (AMD EPYC, Intel Xeon).", "rev-vdW-DF2 single point on a slab, with a search for lower electronic states, 3 runs (64 to 77 atoms): 13 to 681 s each on 16 vCPUs (AMD EPYC, Intel Xeon).", "r²SCAN+rVV10 single point on a slab, with a search for lower electronic states, 2 runs (64 to 77 atoms): 79 to 238 s each on 16 vCPUs (AMD EPYC, Intel Xeon).", "optB88-vdW single point on a slab, with a search for lower electronic states, 2 runs (64 to 77 atoms): 30 to 46 s each on 16 vCPUs (AMD EPYC).", "RPBE single point on a slab, with a search for lower electronic states, 2 runs (64 to 77 atoms): 19 to 48 s each on 16 vCPUs (AMD EPYC).", "rev-vdW-DF2 force constants of an adsorbate by finite differences in the DFT code, 3 runs (77 atoms): 268 to 662 s each on 16 vCPUs (AMD EPYC, Intel Xeon)."]}